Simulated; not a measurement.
{"formula": "Cr2RuIr9", "space_group": "P4/mmm", "property": "relaxed structure and formation energy", "method": {"name": "r²SCAN", "program": "dft", "known_error": "On magnetic metals in our tests, it missed measured formation enthalpies by 0.08 eV per atom and volumes by 2% on average. Its competing phases and elements may have used any of our builds. Put on one zero, their energies agreed within 0.13 meV per atom in nine of ten, but about one magnetic run in fifty ended in another state."}, "notes": ["A learned potential took the relaxation's first steps, and DFT finished it. No distortion of lower symmetry was looked for, except any that an order of spins or orbitals brings, so the crystal may be unstable against one.", "The values with spin–orbit coupling rest on a further run, with no atom moved and the spins started along c. All the others leave it out.", "The hull is built from a list of measured and predicted phases of these elements, in the same method. Most of those were relaxed by a learned potential and then loosely by DFT, which in a few left the potential's cell as it was.", "In our tests the cohesive energies of 22 transition metals missed by 0.4 eV per atom on average, and a compound carries its elements' errors in proportion.", "The states at the Fermi level are averaged over about 0.1 eV.", "A label such as Ir1 counts that element's sites, in the structure's order.", "The formation energy is relative to antiferromagnetic bcc Cr, hcp Ru and fcc Ir.", "Our list of phases has no other structure of this formula, so none was compared.", "r²SCAN puts the magnetic metals Cr, Fe and Co too low in energy beside many of their compounds, so one that has been made can seem unstable, most of all where that element is among its competing phases. In our tests, the formation energies of CoSb, Co₂P, Zr₂Co, HfCo₂, FeGe, FeSi and Cr₃Si lay about 0.1 to 0.2 eV per atom above measured ones, but those of Pt's alloys with Cr or Fe (CrPt₃, FePt, FePt₃ and Fe₃Pt) lay about as far below.", "r²SCAN can give a metal moments that are too large, or that the real one lacks, and can choose the wrong order."], "structure": {"cell": {"a": 3.813, "c": 11.469}, "sites": [["Cr", "2g", 0, 0, 0.337], ["Ru", "1a", 0, 0, 0], ["Ir", "1c", 0.5, 0.5, 0], ["Ir", "2e", 0, 0.5, 0.5], ["Ir", "2h", 0.5, 0.5, 0.3333], ["Ir", "4i", 0, 0.5, 0.1665]], "relaxed_in": "r²SCAN", "before_relaxation": {"source": "a calculated one from the Alexandria database", "space_group": "P4/mmm", "cell": {"a": 3.838, "c": 11.52}, "sites": [["Cr", "2g", 0, 0, 0.3363], ["Ru", "1a", 0, 0, 0], ["Ir", "1c", 0.5, 0.5, 0], ["Ir", "2e", 0, 0.5, 0.5], ["Ir", "2h", 0.5, 0.5, 0.3337], ["Ir", "4i", 0, 0.5, 0.1679]]}}, "values": {"formation_energy_eV_per_atom": -0.175, "energy_above_hull_meV_per_atom": 5, "cohesive_energy_eV_per_atom": 6.62, "band_gap_eV": 0.0, "states_at_fermi_level_per_eV_per_atom": 0.76, "unenhanced_sommerfeld_coefficient_mJ_per_K2_per_mol_of_atoms": 1.79, "density_g_per_cm3": 19.26, "volume_Å3_per_atom": 13.9, "magnetic_order": "antiferromagnetic", "kind_of_order_is_decided_in_this_method": true, "net_moment_μB_per_formula_unit": 0.0, "formation_energy_with_spin_orbit_eV_per_atom": -0.177, "band_gap_with_spin_orbit_eV": 0.0, "states_at_fermi_level_with_spin_orbit_per_eV_per_atom": 0.76, "dimensions_of_bonding": 3, "is_polar": false, "nearest_neighbours_Å": {"Cr–Ir": 2.67, "Ir–Ir": 2.7, "Ru–Ir": 2.7}, "neighbours": {"Cr": "12 Ir (4 at 2.67, 4 at 2.70 and 4 at 2.73 Å) [cuboctahedron]", "Ru": "12 Ir at 2.70 Å [cuboctahedron]", "Ir1": "4 Ru at 2.70 Å and 8 Ir at 2.70 Å [cuboctahedron]", "Ir2": "4 Cr at 2.67 Å and 8 Ir at 2.70 Å [cuboctahedron]", "Ir3": "4 Cr at 2.70 Å and 8 Ir at 2.70 Å [cuboctahedron]", "Ir4": "8 Ir at 2.70 Å, 2 Ru at 2.70 Å and 2 Cr at 2.73 Å [cuboctahedron]"}, "shortest_distances_of_other_pairs_Å": {"Cr–Cr": 3.74, "Ru–Ru": 3.81, "Cr–Ru": 3.87}, "lowest_mixture_of_other_formulas": [{"formula": "CrIr3", "space_group": "Pm-3m", "share_of_atoms": 0.5, "formation_energy_eV_per_atom": -0.249, "structure_is_from": "the Materials Project"}, {"formula": "CrIr7", "space_group": "Fm-3m", "share_of_atoms": 0.333, "formation_energy_eV_per_atom": -0.14, "structure_is_from": "Alexandria"}, {"formula": "RuIr", "space_group": "Pmma", "share_of_atoms": 0.167, "formation_energy_eV_per_atom": -0.052, "structure_is_from": "our own calculations"}], "energy_above_that_mixture_meV_per_atom": 5}, "run_times": {"relaxation_and_ground_state": ["The learned potential PET-OMat, first guess at the structure, which DFT may not use (12 atoms): 9 s on 4 vCPUs (AMD EPYC).", "r²SCAN single point, 4 runs (12 atoms): from 14 s (50 k-points, spin-polarised) to 36 s (256 k-points, spin-polarised, light settings) on 4 vCPUs (AMD EPYC), summing to 86 s.", "r²SCAN single point, 14 runs (spin-polarised): from 14 s (12 atoms, 486 k-points) to 51 s (48 atoms, 64 k-points, light settings) on 16 vCPUs, summing to 5.3 min.", "r²SCAN relaxation (12 atoms, 256 k-points, spin-polarised, 5 steps): 20 s on 16 vCPUs (AMD EPYC).", "r²SCAN single point with band energies (24 atoms, 324 k-points, bands at 77 k-points, spin-polarised): 96 s on 16 vCPUs (AMD EPYC).", "r²SCAN single point with density of states (24 atoms, 98 k-points, 784-point k-mesh for the density of states, spin-polarised): 45 s on 16 vCPUs (AMD EPYC).", "r²SCAN+SOC single point with density of states (24 atoms, 98 k-points, 784-point k-mesh for the density of states): 2.3 min on 16 vCPUs (AMD EPYC).", "Together these used 2.9 vCPU-hours."]}}